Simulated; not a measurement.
{"material": "amorphous Al₂O₃ on monolayer WS₂", "family": "amorphous insulators on monolayer channels", "design": {"channel": "WS2", "host": "Al", "guest": null, "share": 0.3, "nitrogen": 0}, "what": "one periodic stack of amorphous Al₂O₃ and monolayer WS₂, with two interfaces", "formula": "Al54W12H8O85S24", "method": "A stack is periodic, with one perfect trigonal prismatic sheet of 12 formula units between the two faces of a film of the insulator. The film was melted and quenched alone by the learned potential PET-MAD, with every mass set to 25 u, and four hydrogens on each face, which extra anions balance (two H₂O in an oxide). Restraints kept it within 21 Å, the anions apart, and each hydrogen on an anion near its face. That potential, with D3's dispersion, laid the sheet on the film and set the stack's height. Then r²SCAN+rVV10 relaxed its atoms for up to about eight steps at Γ, and r²SCAN at one other k-point lined up the sheet and the film's middle by the potentials at their atoms. The insulator's edges are medians over 6 cells of the glass alone, which PET-MAD quenched and r²SCAN relaxed. They are from PBE0 with 1/ε∞ of exact exchange, in one snapshot of PET-MAD's zero-point and 300 K vibrations. The sheet is cut from the 2H crystal, as r²SCAN+rVV10 relaxes that. Its edges are the free sheet's in HSE06, each moved as spin–orbit coupling moves r²SCAN's. The code is our DFT code, but for the crystal, the spin–orbit shifts and the glass's ε∞, which are VASP's.", "check_against_measurements": {"summary": "This method failed its check, against 20 barriers for holes by photoemission on MoS₂ and WS₂ of one or more layers. A change of insulator was 1.31 eV off (root mean square), where 0.5 was allowed and predicting no change gives 1.28. The values were 1.0 eV off, and the worst, one each of TiO₂ and ZnO, 2.5 eV. Three changes of channel on silica were 0.95 eV off, against 0.57. Six conduction edges by internal photoemission were from 0.4 eV too low to 1.4 eV too high. These figures are from before hydrogen was tethered to the anions in the melt. The channel's gap, which the barrier for electrons subtracts, is unchecked, as are the density, the permittivity and the bonds.", "properties": {}}, "caveats": ["The barriers rest on the dipoles of the film's faces, which the potential and the assumed amount of hydrogen set, and the standard errors leave that out. The potential feels no long-range field, and nothing keeps a film unpolarised. So a stack's barriers are for the film's middle, between faces whose own can differ by 2 eV. An insulator that is grown on a sheet may meet it quite differently, and its screening of the sheet's gap isn't included.", "A stack has a gap if r²SCAN gives it over 0.3 eV at its one k-point. The others are averaged in, and the mean is unsound if they are the majority.", "By our own rule, a cell is partly crystallised if its cations' strongest Bragg peak is over half a perfect crystal's. Glassy ones have 0.15 to 0.4 of it, and some lie between.", "The hybrid's gaps of these glasses can miss those of real films by about 2 eV either way. Silica's is 9.9 eV against a measured 8.9 (Afanas'ev and Stesmans, 2000).", "The quick quench leaves defects in some films, such as molecules of water, or silicon with under four anions."], "against_photoemission": "In this design's mean, the barrier for holes is 0.54 eV above one group's measured value.", "this_stack": {"electron_barrier_ev": 1.333, "hole_barrier_ev": 3.827, "r2scan_gap_at_one_k_point_ev": 2.458}, "mean_of_all_stacks": {"electron_barrier_ev": 1.828, "hole_barrier_ev": 3.332, "percent_with_a_gap": 100.0}, "partly_crystallised": false, "strongest_bragg_peak_of_the_cations": 0.185, "closest_pair_across_without_hydrogen": {"atoms": "S–O", "angstrom": 2.83}, "hydrogens_on_no_anion": 0, "quench_ps": 13.8, "structure_from_learned_potential": {"lattice_angstrom": [[10.97, 0.0, 0.0], [-5.485, 9.5, 0.0], [0.0, 0.0, 25.669]], "sites_fractional": [["W", 0.1657, 0.671, 0.0633], ["S", 0.8336, 0.336, 0.0016], ["S", 0.8323, 0.337, 0.1234], ["W", 0.3323, 0.0037, 0.0621], ["S", 0.9999, 0.6699, 0.0015], ["S", 0.9967, 0.6697, 0.1229], ["W", 0.1651, 0.17, 0.0623], ["S", 0.832, 0.837, 0.0014], ["S", 0.8316, 0.8358, 0.1226], ["W", 0.3337, 0.5045, 0.0633], ["S", 0.9985, 0.1705, 0.0019], ["S", 0.999, 0.1694, 0.1235], ["W", 0.4998, 0.8372, 0.0625], ["S", 0.1676, 0.5058, 0.004], ["S", 0.1661, 0.5041, 0.1242], ["W", 0.4994, 0.3367, 0.0621], ["S", 0.1653, 0.0036, 0.0012], ["S", 0.1648, 0.0035, 0.1225], ["W", 0.6652, 0.6695, 0.0621], ["S", 0.3318, 0.3378, 0.0018], ["S", 0.3323, 0.3362, 0.1232], ["W", 0.8322, 0.0034, 0.0626], ["S", 0.4984, 0.6699, 0.0017], ["S", 0.5009, 0.6713, 0.1236], ["W", 0.6656, 0.1699, 0.0624], ["S", 0.3318, 0.8362, 0.0018], ["S", 0.3337, 0.8383, 0.123], ["W", 0.8313, 0.5024, 0.062], ["S", 0.499, 0.1697, 0.0014], ["S", 0.4982, 0.1699, 0.1232], ["W", 0.9984, 0.8364, 0.0621], ["S", 0.6654, 0.5032, 0.001], ["S", 0.6657, 0.5039, 0.1229], ["W", 0.9991, 0.3367, 0.063], ["S", 0.6661, 0.0035, 0.0014], ["S", 0.6664, 0.0037, 0.1234], ["O", 0.7354, 0.8289, 0.3124], ["O", 0.421, 0.6814, 0.267], ["O", 0.9964, 0.2855, 0.3721], ["O", 0.1142, 0.1638, 0.8741], ["O", 0.6918, 0.6736, 0.2336], ["O", 0.2965, 0.3336, 0.6311], ["O", 0.9533, 0.9671, 0.2278], ["O", 0.8798, 0.233, 0.7344], ["Al", 0.0701, 0.288, 0.7221], ["O", 0.3173, 0.3088, 0.3756], ["O", 0.2065, 0.499, 0.342], ["Al", 0.5282, 0.9003, 0.7005], ["O", 0.1553, 0.8357, 0.2205], ["O", 0.4715, 0.7125, 0.6724], ["Al", 0.8897, 0.6066, 0.7358], ["O", 0.8595, 0.1306, 0.8512], ["Al", 0.4767, 0.1283, 0.5241], ["O", 0.9098, 0.261, 0.4757], ["Al", 0.5751, 0.682, 0.2769], ["Al", 0.078, 0.5729, 0.6789], ["O", 0.8938, 0.4419, 0.5608], ["Al", 0.8094, 0.9005, 0.6527], ["Al", 0.8006, 0.3155, 0.7735], ["Al", 0.4448, 0.3299, 0.6], ["O", 0.2331, 0.0791, 0.4625], ["O", 0.1474, 0.7853, 0.4285], ["Al", 0.8034, 0.4553, 0.6157], ["O", 0.5259, 0.3191, 0.2987], ["O", 0.5987, 0.1437, 0.3538], ["O", 0.4595, 0.2401, 0.7514], ["O", 0.8308, 0.3631, 0.3003], ["O", 0.2496, 0.788, 0.3204], ["Al", 0.6827, 0.0034, 0.8215], ["Al", 0.9804, 0.9629, 0.5362], ["Al", 0.1981, 0.2297, 0.8047], ["Al", 0.7015, 0.8492, 0.4781], ["Al", 0.0709, 0.5973, 0.4421], ["O", 0.8812, 0.977, 0.4848], ["Al", 0.9373, 0.1448, 0.4223], ["O", 0.7657, 0.2821, 0.6471], ["O", 0.9096, 0.554, 0.6715], ["Al", 0.9589, 0.6223, 0.5319], ["O", 0.5599, 0.8925, 0.7655], ["Al", 0.7719, 0.7441, 0.8139], ["Al", 0.4192, 0.8347, 0.525], ["O", 0.6342, 0.578, 0.811], ["O", 0.3515, 0.9428, 0.7854], ["O", 0.5537, 0.0805, 0.6983], ["O", 0.8961, 0.8359, 0.8705], ["Al", 0.9899, 0.3073, 0.8492], ["O", 0.9705, 0.5358, 0.3803], ["O", 0.5551, 0.1153, 0.5824], ["O", 0.3808, 0.6617, 0.5212], ["O", 0.6206, 0.3778, 0.6171], ["O", 0.5378, 0.9134, 0.8628], ["Al", 0.2102, 0.5155, 0.5094], ["O", 0.712, 0.7151, 0.6545], ["O", 0.1728, 0.5053, 0.4417], ["Al", 0.5535, 0.426, 0.773], ["Al", 0.8433, 0.8138, 0.2603], ["O", 0.3453, 0.9432, 0.5154], ["Al", 0.2693, 0.64, 0.2988], ["Al", 0.1302, 0.5284, 0.7826], ["Al", 0.6867, 0.7323, 0.3711], ["O", 0.1168, 0.3394, 0.7984], ["O", 0.4925, 0.46, 0.7095], ["Al", 0.1866, 0.1274, 0.4002], ["Al", 0.1804, 0.3839, 0.3957], ["Al", 0.0112, 0.437, 0.3343], ["Al", 0.1006, 0.7408, 0.2771], ["O", 0.6562, 0.1627, 0.7987], ["O", 0.7756, 0.9043, 0.8119], ["O", 0.601, 0.1528, 0.4742], ["O", 0.1242, 0.6293, 0.5118], ["O", 0.1435, 0.9299, 0.7108], ["Al", 0.5845, 0.0584, 0.41], ["O", 0.7383, 0.046, 0.4258], ["Al", 0.2747, 0.8805, 0.3782], ["O", 0.3369, 0.8279, 0.6916], ["O", 0.4025, 0.1883, 0.6489], ["Al", 0.9405, 0.0169, 0.847], ["O", 0.1281, 0.4712, 0.7162], ["Al", 0.8311, 0.5625, 0.4044], ["O", 0.0633, 0.0452, 0.7959], ["O", 0.0098, 0.2369, 0.6515], ["Al", 0.1876, 0.9027, 0.4825], ["Al", 0.4924, 0.4073, 0.3527], ["Al", 0.6672, 0.3065, 0.3321], ["O", 0.6589, 0.7043, 0.523], ["O", 0.2768, 0.6599, 0.8115], ["O", 0.7018, 0.9892, 0.6504], ["O", 0.4206, 0.9141, 0.4133], ["O", 0.9723, 0.7855, 0.2989], ["O", 0.6646, 0.4305, 0.3782], ["Al", 0.9966, 0.8803, 0.3592], ["O", 0.039, 0.8379, 0.5228], ["O", 0.11, 0.3811, 0.557], ["O", 0.4078, 0.2418, 0.537], ["O", 0.6124, 0.7506, 0.4257], ["O", 0.2041, 0.2415, 0.7312], ["O", 0.0814, 0.567, 0.277], ["Al", 0.8308, 0.1776, 0.6695], ["Al", 0.1337, 0.2689, 0.6013], ["O", 0.3345, 0.4216, 0.5061], ["O", 0.4592, 0.8527, 0.593], ["O", 0.7464, 0.4415, 0.7575], ["O", 0.9974, 0.0319, 0.3837], ["Al", 0.7354, 0.695, 0.5843], ["Al", 0.4165, 0.8292, 0.8144], ["Al", 0.3557, 0.2714, 0.6975], ["O", 0.5496, 0.5802, 0.3371], ["O", 0.9163, 0.9922, 0.7017], ["Al", 0.531, 0.5936, 0.6641], ["O", 0.8016, 0.1424, 0.5601], ["O", 0.3835, 0.3519, 0.8178], ["Al", 0.7409, 0.1166, 0.4906], ["O", 0.8391, 0.6201, 0.5795], ["O", 0.8452, 0.7275, 0.3889], ["O", 0.6109, 0.9313, 0.515], ["O", 0.0817, 0.6612, 0.744], ["Al", 0.9325, 0.3156, 0.5414], ["O", 0.8592, 0.8902, 0.5883], ["O", 0.117, 0.1393, 0.5526], ["O", 0.1358, 0.237, 0.4435], ["O", 0.9516, 0.4258, 0.8128], ["O", 0.192, 0.9846, 0.3638], ["Al", 0.5719, 0.2013, 0.6447], ["O", 0.0728, 0.3794, 0.9066], ["O", 0.5209, 0.5389, 0.5944], ["Al", 0.6345, 0.0073, 0.5851], ["O", 0.8873, 0.7544, 0.7611], ["O", 0.8945, 0.5704, 0.4671], ["Al", 0.3419, 0.7321, 0.6376], ["Al", 0.479, 0.5751, 0.5304], ["Al", 0.2498, 0.2313, 0.5011], ["O", 0.172, 0.6201, 0.6225], ["Al", 0.4983, 0.1052, 0.7621], ["Al", 0.0091, 0.9389, 0.7401], ["Al", 0.2261, 0.8483, 0.7355], ["H", 0.041, 0.9743, 0.2173], ["H", 0.4528, 0.2373, 0.2815], ["H", 0.8529, 0.4123, 0.2674], ["H", 0.227, 0.8343, 0.1994], ["H", 0.9532, 0.8105, 0.891], ["H", 0.128, 0.2252, 0.9034], ["H", 0.4002, 0.4268, 0.8416], ["H", 0.1269, 0.4794, 0.9111]]}, "structure_after_r2scan": {"lattice_angstrom": [[10.97, 0.0, 0.0], [-5.485, 9.5, 0.0], [0.0, 0.0, 25.669]], "sites_fractional": [["W", 0.1575, 0.6889, 0.0623], ["S", 0.8254, 0.3538, 0.0001], ["S", 0.8238, 0.3544, 0.1225], ["W", 0.3245, 0.0215, 0.0611], ["S", 0.9915, 0.6881, 0.0002], ["S", 0.9882, 0.6865, 0.1225], ["W", 0.1572, 0.1876, 0.0615], ["S", 0.8242, 0.8548, 0.0001], ["S", 0.8229, 0.8529, 0.1222], ["W", 0.3253, 0.522, 0.062], ["S", 0.99, 0.1872, 0.0009], ["S", 0.991, 0.1874, 0.123], ["W", 0.4922, 0.8543, 0.0611], ["S", 0.159, 0.5241, 0.0023], ["S", 0.1581, 0.5217, 0.1234], ["W", 0.491, 0.3542, 0.0609], ["S", 0.1572, 0.021, 0.0002], ["S", 0.1575, 0.0213, 0.1223], ["W", 0.6574, 0.687, 0.061], ["S", 0.3236, 0.355, 0.0003], ["S", 0.3249, 0.3541, 0.1226], ["W", 0.8242, 0.0207, 0.0617], ["S", 0.4906, 0.6872, 1.0], ["S", 0.4928, 0.6884, 0.1228], ["W", 0.6578, 0.1873, 0.0612], ["S", 0.3243, 0.854, 0.0004], ["S", 0.3269, 0.8558, 0.1219], ["W", 0.8236, 0.5204, 0.0609], ["S", 0.4912, 0.1873, 0.9999], ["S", 0.4912, 0.1881, 0.1223], ["W", 0.9903, 0.8543, 0.0615], ["S", 0.6574, 0.5206, 0.9996], ["S", 0.6573, 0.5203, 0.1221], ["W", 0.9913, 0.3545, 0.0619], ["S", 0.6583, 0.0209, 0.0], ["S", 0.6577, 0.021, 0.1226], ["O", 0.7385, 0.8297, 0.313], ["O", 0.4248, 0.6856, 0.2668], ["O", 0.0003, 0.2865, 0.3707], ["O", 0.1175, 0.1568, 0.8748], ["O", 0.6966, 0.682, 0.2322], ["O", 0.2971, 0.3259, 0.6309], ["O", 0.9602, 0.9767, 0.2312], ["O", 0.8816, 0.2263, 0.7351], ["Al", 0.072, 0.2814, 0.7233], ["O", 0.3194, 0.308, 0.3746], ["O", 0.2095, 0.4999, 0.3412], ["Al", 0.5289, 0.8939, 0.7014], ["O", 0.1594, 0.8435, 0.2213], ["O", 0.4746, 0.7081, 0.6732], ["Al", 0.8906, 0.6001, 0.7361], ["O", 0.8626, 0.1243, 0.853], ["Al", 0.4795, 0.1227, 0.5245], ["O", 0.9118, 0.2544, 0.4754], ["Al", 0.5792, 0.6864, 0.2761], ["Al", 0.0803, 0.5663, 0.6796], ["O", 0.8927, 0.4337, 0.5606], ["Al", 0.8098, 0.8929, 0.6535], ["Al", 0.8031, 0.3088, 0.7745], ["Al", 0.4451, 0.3216, 0.6009], ["O", 0.234, 0.0758, 0.4623], ["O", 0.1513, 0.7823, 0.429], ["Al", 0.8048, 0.4483, 0.6161], ["O", 0.5291, 0.3207, 0.2973], ["O", 0.601, 0.1474, 0.3548], ["O", 0.4613, 0.2333, 0.7529], ["O", 0.8338, 0.3628, 0.2994], ["O", 0.2512, 0.7878, 0.32], ["Al", 0.6858, 0.9973, 0.8226], ["Al", 0.9789, 0.9563, 0.537], ["Al", 0.1993, 0.2225, 0.8057], ["Al", 0.7001, 0.8356, 0.4797], ["Al", 0.0727, 0.5939, 0.4421], ["O", 0.8763, 0.9678, 0.4865], ["Al", 0.9389, 0.1467, 0.4194], ["O", 0.7672, 0.2756, 0.6475], ["O", 0.9122, 0.5485, 0.6716], ["Al", 0.9577, 0.6138, 0.5319], ["O", 0.5621, 0.8857, 0.7662], ["Al", 0.7749, 0.7378, 0.8149], ["Al", 0.4198, 0.8282, 0.5251], ["O", 0.6381, 0.5709, 0.8118], ["O", 0.3541, 0.9358, 0.7861], ["O", 0.555, 0.0739, 0.699], ["O", 0.8989, 0.8289, 0.8711], ["Al", 0.9936, 0.3013, 0.8507], ["O", 0.9732, 0.5343, 0.38], ["O", 0.556, 0.1081, 0.5832], ["O", 0.3803, 0.6543, 0.5222], ["O", 0.6219, 0.3715, 0.6174], ["O", 0.5405, 0.9077, 0.8636], ["Al", 0.2099, 0.5089, 0.5094], ["O", 0.7131, 0.7071, 0.6559], ["O", 0.1754, 0.5027, 0.4416], ["Al", 0.5533, 0.4192, 0.7742], ["Al", 0.8475, 0.8185, 0.2601], ["O", 0.3467, 0.9377, 0.5154], ["Al", 0.2716, 0.6407, 0.298], ["Al", 0.1318, 0.5216, 0.7836], ["Al", 0.6881, 0.7301, 0.3708], ["O", 0.1172, 0.3308, 0.7987], ["O", 0.493, 0.4524, 0.7105], ["Al", 0.1874, 0.1259, 0.3998], ["Al", 0.1842, 0.3839, 0.3946], ["Al", 0.0145, 0.4377, 0.333], ["Al", 0.1031, 0.7427, 0.2765], ["O", 0.659, 0.1555, 0.7996], ["O", 0.7778, 0.898, 0.8127], ["O", 0.6041, 0.1453, 0.4751], ["O", 0.1233, 0.6222, 0.512], ["O", 0.1474, 0.9257, 0.7122], ["Al", 0.5878, 0.0577, 0.4096], ["O", 0.7421, 0.0458, 0.4235], ["Al", 0.2764, 0.8791, 0.3781], ["O", 0.3375, 0.8212, 0.6918], ["O", 0.4048, 0.1821, 0.6501], ["Al", 0.9429, 0.01, 0.8484], ["O", 0.1296, 0.4646, 0.7173], ["Al", 0.8335, 0.5611, 0.4038], ["O", 0.0637, 0.039, 0.7965], ["O", 0.0118, 0.2319, 0.652], ["Al", 0.1888, 0.8994, 0.4828], ["Al", 0.4941, 0.4074, 0.3512], ["Al", 0.6695, 0.3076, 0.3304], ["O", 0.6572, 0.692, 0.5239], ["O", 0.2782, 0.6538, 0.812], ["O", 0.7043, 0.9839, 0.6506], ["O", 0.4239, 0.9132, 0.412], ["O", 0.9733, 0.785, 0.2986], ["O", 0.6661, 0.4309, 0.3771], ["Al", 0.9972, 0.8797, 0.3587], ["O", 0.0398, 0.8343, 0.5228], ["O", 0.1095, 0.3738, 0.5568], ["O", 0.409, 0.235, 0.5375], ["O", 0.6125, 0.7431, 0.4261], ["O", 0.2058, 0.2346, 0.732], ["O", 0.0844, 0.5687, 0.276], ["Al", 0.833, 0.1719, 0.67], ["Al", 0.1343, 0.2629, 0.6016], ["O", 0.3344, 0.4146, 0.5066], ["O", 0.4612, 0.8464, 0.5931], ["O", 0.7497, 0.4343, 0.7577], ["O", 0.998, 0.0312, 0.3832], ["Al", 0.7341, 0.6854, 0.5857], ["Al", 0.4191, 0.8224, 0.8154], ["Al", 0.3572, 0.2629, 0.6989], ["O", 0.5521, 0.5804, 0.3354], ["O", 0.9186, 0.9858, 0.7019], ["Al", 0.5318, 0.5868, 0.6657], ["O", 0.802, 0.1342, 0.5597], ["O", 0.3845, 0.3464, 0.8186], ["Al", 0.7444, 0.1055, 0.4898], ["O", 0.8404, 0.6136, 0.58], ["O", 0.8474, 0.7264, 0.3888], ["O", 0.6112, 0.9219, 0.5145], ["O", 0.0825, 0.6548, 0.7445], ["Al", 0.9318, 0.3076, 0.5411], ["O", 0.8563, 0.8811, 0.5888], ["O", 0.1162, 0.133, 0.5527], ["O", 0.1375, 0.2349, 0.4426], ["O", 0.9539, 0.4184, 0.8139], ["O", 0.1918, 0.9819, 0.3642], ["Al", 0.5737, 0.1947, 0.6453], ["O", 0.0851, 0.3788, 0.9062], ["O", 0.5215, 0.5327, 0.596], ["Al", 0.6362, 0.0011, 0.5854], ["O", 0.8894, 0.7487, 0.7614], ["O", 0.8952, 0.5665, 0.4667], ["Al", 0.3439, 0.7257, 0.6379], ["Al", 0.4769, 0.5665, 0.5321], ["Al", 0.2495, 0.2252, 0.5013], ["O", 0.1748, 0.6097, 0.6233], ["Al", 0.5008, 0.0986, 0.7631], ["Al", 0.0114, 0.9331, 0.7406], ["Al", 0.2278, 0.8416, 0.7365], ["H", 0.0486, 0.9866, 0.2201], ["H", 0.4599, 0.2487, 0.2751], ["H", 0.8545, 0.4046, 0.2651], ["H", 0.2372, 0.8517, 0.2012], ["H", 0.9525, 0.8021, 0.893], ["H", 0.1355, 0.2173, 0.9047], ["H", 0.4013, 0.4182, 0.844], ["H", 0.1405, 0.4792, 0.9094]]}, "definitions": "The barrier for holes is the channel's valence edge less the insulator's, and that for electrons is the insulator's conduction edge less the channel's. By our own rule, the glass's valence edge passes over one filled level for every 20 anions, which in oxides usually puts it 0.2 to 0.7 eV under the highest, and with nitrogen can put it further. Its conduction edge passes over up to as many empty levels that are spread over fewer than ten atoms.", "run_times": ["r²SCAN and HSE06 on the channel in our DFT code, 2 runs (3 to 12 atoms): 22 to 28 s each on 16 vCPUs (AMD EPYC, Intel Xeon).", "melt, quench and vibrations of the glass with PET-MAD, 6 runs (125 atoms): 1,840 to 2,189 s each on 4 vCPUs (Intel Xeon).", "r²SCAN relaxation of the glass in our DFT code, 6 runs (125 atoms): 111 to 282 s each on 16 vCPUs (AMD EPYC, Intel Xeon).", "levels of the glass in our DFT code, once with HSE06 and twice with dielectric-dependent PBE0, 6 runs (125 atoms): 141 to 354 s each on 16 vCPUs (AMD EPYC, Intel Xeon).", "melt and quench of the film with PET-MAD, 16 runs (147 atoms): 1,291 to 2,036 s each on 4 vCPUs (AMD EPYC, Intel Xeon).", "relaxation of the sheet on the film with PET-MAD and D3, 16 runs (183 atoms): 324 to 704 s each on 4 vCPUs (AMD EPYC, Intel Xeon).", "r²SCAN+rVV10 relaxation of the stack in our DFT code, 16 runs (183 atoms): 49 to 103 s each on 16 vCPUs (AMD EPYC, Intel Xeon)."]}